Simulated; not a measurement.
{"material": "amorphous Mg₀.₉Ta₀.₁O₀.₇N₀.₃ on InGaAs₂", "family": "amorphous insulators on silicon, germanium and other cubic channels", "design": {"channel": "InGaAs2", "host": "Mg", "guest": "Ta", "share": 0.1, "nitrogen": 0.3}, "what": "one periodic stack of amorphous Mg₀.₉Ta₀.₁O₀.₇N₀.₃ and InGaAs₂(001), with two interfaces", "formula": "Ga24In24Mg82Ta9As40N31O70", "method": "A stack is periodic, with two abrupt interfaces on InGaAs₂(001), and has no native oxide, interlayer, hydrogen or fixed charge. Both of the channel's faces end in Ga and In. The insulator has just enough extra anions to take the electrons of the faces' cut bonds. The channel is an unstrained, ordered cell of eight atoms, and not a random alloy. The insulator was melted and quenched between the faces by the learned potential PET-MAD, with every mass set to 25 u, under restraints that keep the channel whole, its back bonds free of anions, the anions apart and the film unpolarised. Then r²SCAN relaxed it for up to about eight steps at one k-point, with the channel's inner planes held, and lined up the two sides by the potentials at their atoms. The insulator's edges are medians over 6 cells of the glass alone, which PET-MAD quenched and r²SCAN relaxed. They are from PBE0 with 1/ε∞ of exact exchange, in one snapshot of PET-MAD's zero-point and 300 K vibrations. The channel's edges are HSE06's at r²SCAN's lattice, with the valence edge raised as spin–orbit coupling raises r²SCAN's. The code is our DFT code, but for the channel's lattice and spin–orbit shift and the glass's ε∞, which are VASP's.", "check_against_measurements": {"summary": "This method failed its check, against internal photoemission from one group on 12 channels and photoemission from seven groups on silicon. Between channels, a change in the insulator's conduction edge over the channel's valence edge was 0.68 eV off (root mean square), where 0.5 was allowed and predicting no change gives 0.70. A change of insulator was 0.69 eV off for electrons, against 0.64, and 0.87 for holes, against 0.92. Without silica, both were about twice as far off as predicting no change. Against internal photoemission, the conduction edges of insulators other than silica lay 0.5 eV too low on silicon, on average, and 0.5 eV too high on germanium. Barriers for holes were 0.7 eV too high on average, and Al₂O₃'s and HfO₂'s on silicon 0.9 to 2.3 eV too high. Nine of the alloy channels weren't compared, SiGe among them. The channel's gap, which the barrier for electrons subtracts, is unchecked, as are the density, the permittivity and the bonds.", "properties": {}}, "caveats": ["The potential feels no long-range field, and it sets where the ions near the interface end up, and so the interface's dipole. Melting eight pairs again in r²SCAN moved their mean barriers by up to 0.7 eV, and the standard errors leave that out.", "A stack has a gap if r²SCAN gives it over 0.3 eV at its one k-point. The others are averaged in, and the mean is unsound if they are the majority.", "By our own rule, a cell is partly crystallised if its cations' strongest Bragg peak is over half a perfect crystal's. Glassy ones have 0.15 to 0.4 of it, and some lie between.", "The hybrid's gaps of these glasses can miss those of real films by about 2 eV either way. Silica's is 9.9 eV against a measured 8.9 (Afanas'ev and Stesmans, 2000)."], "this_stack": {"electron_barrier_ev": 2.27, "hole_barrier_ev": 1.346, "r2scan_gap_at_one_k_point_ev": 0.985}, "mean_of_all_stacks": {"electron_barrier_ev": 1.885, "hole_barrier_ev": 1.733, "percent_with_a_gap": 90.0}, "partly_crystallised": false, "strongest_bragg_peak_of_the_cations": 0.217, "mean_atom_of_the_channel_faces": {"bonds_to_insulator_anions": 2.0, "bonds_to_insulator_cations": 0.688, "bonds_along_the_face": 0.0, "share_with_under_four_bonds": 0.062}, "largest_force_left_ev_angstrom": 0.143, "quench_ps": 13.8, "structure_from_learned_potential": {"lattice_angstrom": [[11.782, 0.0, 0.0], [0.0, 11.782, 0.0], [0.0, 0.0, 34.022]], "sites_fractional": [["Ga", 0.9982, 0.0372, 0.4359], ["In", 0.254, 0.2296, 0.4263], ["Ga", 0.0392, 0.5084, 0.4303], ["In", 0.272, 0.7567, 0.445], ["Ga", 0.52, 0.9897, 0.4323], ["In", 0.7026, 0.2128, 0.4252], ["Ga", 0.4858, 0.5345, 0.4366], ["In", 0.7567, 0.6986, 0.439], ["As", 0.1296, 0.3708, 0.3864], ["As", 0.399, 0.1128, 0.389], ["As", 0.1122, 0.8799, 0.4001], ["As", 0.3812, 0.6438, 0.3889], ["As", 0.5992, 0.3855, 0.3945], ["As", 0.881, 0.1366, 0.3868], ["As", 0.6311, 0.8562, 0.3898], ["As", 0.8983, 0.6154, 0.3888], ["Ga", 0.0019, 0.2556, 0.3443], ["In", 0.2449, 0.9931, 0.3487], ["Ga", 0.004, 0.7549, 0.3484], ["In", 0.2556, 0.5066, 0.3454], ["Ga", 0.5006, 0.2525, 0.3462], ["In", 0.748, 0.9949, 0.3461], ["Ga", 0.5067, 0.7587, 0.345], ["In", 0.7486, 0.4966, 0.3475], ["As", 0.1151, 0.125, 0.303], ["As", 0.385, 0.375, 0.303], ["As", 0.1151, 0.625, 0.303], ["As", 0.385, 0.875, 0.303], ["As", 0.6151, 0.125, 0.303], ["As", 0.885, 0.375, 0.303], ["As", 0.6151, 0.625, 0.303], ["As", 0.885, 0.875, 0.303], ["Ga", 0.0, 0.0, 0.2597], ["In", 0.25, 0.25, 0.2597], ["Ga", 0.0, 0.5, 0.2597], ["In", 0.25, 0.75, 0.2597], ["Ga", 0.5, 0.0, 0.2597], ["In", 0.75, 0.25, 0.2597], ["Ga", 0.5, 0.5, 0.2597], ["In", 0.75, 0.75, 0.2597], ["As", 0.1151, 0.375, 0.2164], ["As", 0.385, 0.125, 0.2164], ["As", 0.1151, 0.875, 0.2164], ["As", 0.385, 0.625, 0.2164], ["As", 0.6151, 0.375, 0.2164], ["As", 0.885, 0.125, 0.2164], ["As", 0.6151, 0.875, 0.2164], ["As", 0.885, 0.625, 0.2164], ["Ga", 0.0, 0.25, 0.1731], ["In", 0.25, 0.0, 0.1731], ["Ga", 0.0, 0.75, 0.1731], ["In", 0.25, 0.5, 0.1731], ["Ga", 0.5, 0.25, 0.1731], ["In", 0.75, 0.0, 0.1731], ["Ga", 0.5, 0.75, 0.1731], ["In", 0.75, 0.5, 0.1731], ["As", 0.1151, 0.125, 0.1299], ["As", 0.385, 0.375, 0.1299], ["As", 0.1151, 0.625, 0.1299], ["As", 0.385, 0.875, 0.1299], ["As", 0.6151, 0.125, 0.1299], ["As", 0.885, 0.375, 0.1299], ["As", 0.6151, 0.625, 0.1299], ["As", 0.885, 0.875, 0.1299], ["Ga", 0.9918, 0.0103, 0.0871], ["In", 0.2495, 0.2471, 0.0889], ["Ga", 0.9898, 0.5109, 0.0901], ["In", 0.2451, 0.7571, 0.0864], ["Ga", 0.4997, 0.0026, 0.0859], ["In", 0.744, 0.2546, 0.0831], ["Ga", 0.5054, 0.5024, 0.0866], ["In", 0.7434, 0.7575, 0.0829], ["As", 0.098, 0.3751, 0.0504], ["As", 0.383, 0.1366, 0.0427], ["As", 0.1063, 0.8896, 0.0449], ["As", 0.3964, 0.6408, 0.0448], ["As", 0.6172, 0.3913, 0.0363], ["As", 0.8842, 0.1323, 0.037], ["As", 0.6041, 0.8853, 0.0392], ["As", 0.8957, 0.6334, 0.0435], ["Ga", 0.9866, 0.2834, 0.9983], ["In", 0.2272, 0.023, 0.002], ["Ga", 0.991, 0.7819, 0.9975], ["In", 0.2695, 0.4769, 0.0249], ["Ga", 0.4743, 0.2825, 0.9973], ["In", 0.7576, 0.994, 0.9938], ["Ga", 0.4645, 0.775, 0.988], ["In", 0.7821, 0.5059, 0.9955], ["N", 0.2576, 0.8091, 0.7923], ["Mg", 0.12, 0.6622, 0.913], ["Mg", 0.2122, 0.1269, 0.5084], ["Mg", 0.1951, 0.6463, 0.6391], ["N", 0.5297, 0.7654, 0.8552], ["O", 0.2543, 0.4556, 0.551], ["Mg", 0.2585, 0.2951, 0.7311], ["Mg", 0.1433, 0.4233, 0.7869], ["O", 0.4399, 0.8893, 0.4651], ["O", 0.9541, 0.3924, 0.6718], ["Mg", 0.0057, 0.9965, 0.5271], ["O", 0.1411, 0.6119, 0.4566], ["N", 0.6222, 0.0927, 0.4629], ["Mg", 0.2122, 0.9864, 0.7778], ["O", 0.9954, 0.0666, 0.5846], ["O", 0.169, 0.5035, 0.9157], ["N", 0.6898, 0.338, 0.6973], ["O", 0.9906, 0.6669, 0.8804], ["Mg", 0.3052, 0.6398, 0.7831], ["Mg", 0.2072, 0.2363, 0.8343], ["N", 0.0352, 0.586, 0.7906], ["Mg", 0.058, 0.1225, 0.9289], ["Mg", 0.8554, 0.3963, 0.7194], ["Mg", 0.1539, 0.8038, 0.5448], ["O", 0.7902, 0.6198, 0.6568], ["N", 0.4802, 0.0239, 0.8956], ["O", 0.9091, 0.4445, 0.8863], ["O", 0.2468, 0.7639, 0.892], ["N", 0.7806, 0.8061, 0.896], ["Mg", 0.9538, 0.8317, 0.8845], ["O", 0.2136, 0.0472, 0.8405], ["N", 0.4176, 0.8795, 0.5761], ["O", 0.655, 0.2024, 0.7659], ["Mg", 0.7784, 0.3894, 0.5719], ["Mg", 0.8385, 0.0632, 0.8974], ["Mg", 0.3495, 0.9266, 0.5145], ["O", 0.9145, 0.2146, 0.9033], ["Mg", 0.9579, 0.9614, 0.7158], ["O", 0.1561, 0.433, 0.7292], ["N", 0.6771, 0.7952, 0.7084], ["Mg", 0.8338, 0.6024, 0.8871], ["Mg", 0.9097, 0.9367, 0.7943], ["O", 0.3146, 0.6695, 0.5992], ["Mg", 0.4627, 0.3569, 0.9048], ["O", 0.8893, 0.3773, 0.9693], ["Mg", 0.3344, 0.882, 0.6339], ["Mg", 0.441, 0.4521, 0.7873], ["O", 0.0951, 0.3724, 0.8426], ["Mg", 0.6641, 0.4977, 0.6632], ["N", 0.4427, 0.8581, 0.6832], ["O", 0.8201, 0.7146, 0.5745], ["Mg", 0.032, 0.4002, 0.9246], ["Mg", 0.2864, 0.8037, 0.716], ["O", 0.3751, 0.0921, 0.5208], ["Ta", 0.9797, 0.2385, 0.5734], ["O", 0.0538, 0.1889, 0.5259], ["O", 0.1184, 0.1296, 0.4524], ["Mg", 0.3488, 0.4856, 0.6007], ["O", 0.9224, 0.2441, 0.7352], ["Mg", 0.3208, 0.0962, 0.8837], ["Mg", 0.717, 0.7985, 0.8411], ["O", 0.8266, 0.1367, 0.6652], ["N", 0.2864, 0.0659, 0.6248], ["O", 0.0904, 0.2963, 0.6084], ["Mg", 0.203, 0.0697, 0.6799], ["Mg", 0.5368, 0.3181, 0.5875], ["N", 0.7886, 0.5442, 0.7474], ["N", 0.2947, 0.0057, 0.7267], ["O", 0.0835, 0.833, 0.5988], ["O", 0.7381, 0.9505, 0.6193], ["Mg", 0.2371, 0.5744, 0.5087], ["Mg", 0.0253, 0.6926, 0.4891], ["O", 0.1765, 0.2437, 0.7788], ["N", 0.748, 0.9558, 0.8159], ["O", 0.7041, 0.9929, 0.5415], ["Mg", 0.4496, 0.8074, 0.8011], ["O", 0.5796, 0.4424, 0.8192], ["O", 0.0512, 0.5839, 0.6132], ["N", 0.9037, 0.7854, 0.7615], ["O", 0.6343, 0.3187, 0.9026], ["Mg", 0.7593, 0.278, 0.6437], ["O", 0.2597, 0.4966, 0.653], ["O", 0.9883, 0.9931, 0.9008], ["O", 0.9766, 0.4183, 0.4689], ["O", 0.2745, 0.6399, 0.7274], ["O", 0.4914, 0.5634, 0.5672], ["Mg", 0.9106, 0.0192, 0.6323], ["Mg", 0.7099, 0.094, 0.5882], ["N", 0.7073, 0.0633, 0.9376], ["N", 0.4816, 0.2047, 0.9502], ["O", 0.4871, 0.6349, 0.7819], ["Mg", 0.5758, 0.608, 0.8331], ["Ta", 0.876, 0.6389, 0.7835], ["O", 0.6693, 0.402, 0.6149], ["N", 0.3132, 0.2743, 0.8819], ["O", 0.0176, 0.664, 0.6891], ["Mg", 0.9408, 0.5512, 0.653], ["N", 0.8984, 0.0302, 0.4792], ["Mg", 0.3958, 0.0542, 0.5775], ["Mg", 0.5588, 0.7747, 0.4835], ["Mg", 0.8718, 0.4914, 0.5073], ["O", 0.4073, 0.4976, 0.4818], ["N", 0.2346, 0.0767, 0.942], ["O", 0.3934, 0.3179, 0.6179], ["Ta", 0.5644, 0.2687, 0.7249], ["Ta", 0.7439, 0.7568, 0.9467], ["Mg", 0.2632, 0.256, 0.9423], ["Ta", 0.7431, 0.9938, 0.488], ["Mg", 0.4103, 0.0387, 0.9524], ["O", 0.9484, 0.4002, 0.553], ["O", 0.8703, 0.6442, 0.4857], ["Mg", 0.6432, 0.3112, 0.8451], ["N", 0.5456, 0.1388, 0.5878], ["Mg", 0.1285, 0.4034, 0.6724], ["N", 0.7221, 0.8389, 0.4772], ["Mg", 0.5852, 0.0165, 0.8223], ["Mg", 0.6157, 0.624, 0.741], ["O", 0.5993, 0.6208, 0.461], ["N", 0.4308, 0.364, 0.7353], ["N", 0.5176, 0.9454, 0.771], ["O", 0.7942, 0.3192, 0.8228], ["O", 0.7192, 0.4975, 0.5345], ["Mg", 0.4053, 0.6885, 0.8913], ["O", 0.9913, 0.8263, 0.522], ["Mg", 0.5683, 0.8761, 0.899], ["O", 0.0406, 0.0396, 0.672], ["Mg", 0.7848, 0.7772, 0.6261], ["N", 0.5309, 0.5956, 0.6882], ["Mg", 0.527, 0.1633, 0.523], ["Mg", 0.352, 0.3668, 0.5147], ["N", 0.8503, 0.8382, 0.9806], ["O", 0.3643, 0.8989, 0.9804], ["Mg", 0.4571, 0.1642, 0.6399], ["Mg", 0.255, 0.8117, 0.9476], ["Mg", 0.8292, 0.7725, 0.5211], ["Mg", 0.7379, 0.4577, 0.7997], ["Mg", 0.7755, 0.1492, 0.8096], ["O", 0.8928, 0.8623, 0.6675], ["O", 0.2899, 0.4906, 0.81], ["O", 0.5838, 0.8012, 0.9515], ["N", 0.3106, 0.7413, 0.5124], ["N", 0.7666, 0.6253, 0.8283], ["Mg", 0.2123, 0.8605, 0.8478], ["N", 0.8233, 0.2281, 0.5878], ["Mg", 0.0951, 0.4843, 0.5695], ["Mg", 0.6044, 0.8866, 0.5795], ["Mg", 0.9932, 0.2136, 0.6808], ["Ta", 0.4128, 0.7217, 0.559], ["Mg", 0.0515, 0.8119, 0.6565], ["Mg", 0.0269, 0.1697, 0.7708], ["Ta", 0.4524, 0.9904, 0.7205], ["Mg", 0.0788, 0.7676, 0.7911], ["O", 0.1807, 0.9725, 0.5342], ["O", 0.036, 0.8721, 0.8343], ["N", 0.7628, 0.5964, 0.9437], ["Mg", 0.3225, 0.5289, 0.942], ["Mg", 0.6959, 0.9058, 0.7587], ["O", 0.1788, 0.2407, 0.6816], ["O", 0.0941, 0.6313, 0.5368], ["Mg", 0.2655, 0.4418, 0.8666], ["O", 0.5103, 0.3288, 0.5293], ["Mg", 0.0477, 0.0321, 0.8486], ["Mg", 0.5567, 0.4883, 0.5172], ["Mg", 0.3687, 0.5195, 0.6989], ["O", 0.3459, 0.3875, 0.9761], ["Mg", 0.1444, 0.995, 0.5951], ["Mg", 0.0654, 0.2832, 0.4795], ["O", 0.2392, 0.2855, 0.4844], ["Mg", 0.7819, 0.1669, 0.7212], ["O", 0.6148, 0.7486, 0.6183], ["O", 0.2128, 0.8035, 0.6648], ["Mg", 0.9889, 0.7025, 0.5771], ["Ta", 0.5627, 0.7474, 0.6723], ["Mg", 0.1134, 0.5909, 0.7283], ["Mg", 0.8493, 0.7193, 0.7027], ["Mg", 0.7428, 0.9606, 0.6781], ["O", 0.8009, 0.0061, 0.731], ["O", 0.5758, 0.7506, 0.5398], ["N", 0.5182, 0.1312, 0.6958], ["O", 0.9478, 0.1387, 0.8218], ["O", 0.0931, 0.2705, 0.9571], ["O", 0.0466, 0.0013, 0.7634], ["Mg", 0.2438, 0.2435, 0.6254], ["Ta", 0.5913, 0.142, 0.9107], ["O", 0.4067, 0.5145, 0.8933], ["Mg", 0.8044, 0.3404, 0.9177], ["O", 0.1024, 0.7513, 0.9609], ["Mg", 0.6631, 0.6293, 0.5716], ["Mg", 0.9382, 0.2939, 0.8508], ["O", 0.3742, 0.6853, 0.9523], ["O", 0.643, 0.1483, 0.8526], ["Mg", 0.0206, 0.5264, 0.8496]]}, "structure_after_r2scan": {"lattice_angstrom": [[11.782, 0.0, 0.0], [0.0, 11.782, 0.0], [0.0, 0.0, 34.022]], "sites_fractional": [["Ga", 0.9939, 0.0224, 0.4352], ["In", 0.2466, 0.2151, 0.4265], ["Ga", 0.0343, 0.4895, 0.4288], ["In", 0.2637, 0.7348, 0.4441], ["Ga", 0.5173, 0.9767, 0.4324], ["In", 0.7002, 0.1991, 0.4269], ["Ga", 0.486, 0.5179, 0.4347], ["In", 0.7549, 0.682, 0.437], ["As", 0.1305, 0.3597, 0.3848], ["As", 0.3984, 0.1058, 0.3894], ["As", 0.1117, 0.8676, 0.3997], ["As", 0.3814, 0.6351, 0.3885], ["As", 0.6006, 0.3728, 0.3938], ["As", 0.8791, 0.1308, 0.3872], ["As", 0.6306, 0.8502, 0.3887], ["As", 0.9003, 0.607, 0.3874], ["Ga", 0.9975, 0.2507, 0.3443], ["In", 0.2423, 0.9884, 0.3493], ["Ga", 0.0031, 0.7514, 0.3483], ["In", 0.2532, 0.5033, 0.3456], ["Ga", 0.4969, 0.2471, 0.3462], ["In", 0.7457, 0.9925, 0.3462], ["Ga", 0.5031, 0.7552, 0.3451], ["In", 0.7457, 0.4923, 0.3477], ["As", 0.1151, 0.125, 0.303], ["As", 0.385, 0.375, 0.303], ["As", 0.1151, 0.625, 0.303], ["As", 0.385, 0.875, 0.303], ["As", 0.6151, 0.125, 0.303], ["As", 0.885, 0.375, 0.303], ["As", 0.6151, 0.625, 0.303], ["As", 0.885, 0.875, 0.303], ["Ga", 0.0, 0.0, 0.2597], ["In", 0.25, 0.25, 0.2597], ["Ga", 0.0, 0.5, 0.2597], ["In", 0.25, 0.75, 0.2597], ["Ga", 0.5, 0.0, 0.2597], ["In", 0.75, 0.25, 0.2597], ["Ga", 0.5, 0.5, 0.2597], ["In", 0.75, 0.75, 0.2597], ["As", 0.1151, 0.375, 0.2164], ["As", 0.385, 0.125, 0.2164], ["As", 0.1151, 0.875, 0.2164], ["As", 0.385, 0.625, 0.2164], ["As", 0.6151, 0.375, 0.2164], ["As", 0.885, 0.125, 0.2164], ["As", 0.6151, 0.875, 0.2164], ["As", 0.885, 0.625, 0.2164], ["Ga", 0.0, 0.25, 0.1731], ["In", 0.25, 0.0, 0.1731], ["Ga", 0.0, 0.75, 0.1731], ["In", 0.25, 0.5, 0.1731], ["Ga", 0.5, 0.25, 0.1731], ["In", 0.75, 0.0, 0.1731], ["Ga", 0.5, 0.75, 0.1731], ["In", 0.75, 0.5, 0.1731], ["As", 0.1151, 0.125, 0.1299], ["As", 0.385, 0.375, 0.1299], ["As", 0.1151, 0.625, 0.1299], ["As", 0.385, 0.875, 0.1299], ["As", 0.6151, 0.125, 0.1299], ["As", 0.885, 0.375, 0.1299], ["As", 0.6151, 0.625, 0.1299], ["As", 0.885, 0.875, 0.1299], ["Ga", 0.9946, 0.0077, 0.0867], ["In", 0.2513, 0.2444, 0.0881], ["Ga", 0.9931, 0.5066, 0.0896], ["In", 0.2478, 0.754, 0.0865], ["Ga", 0.5018, 0.0002, 0.0855], ["In", 0.7457, 0.2523, 0.0827], ["Ga", 0.508, 0.4993, 0.0863], ["In", 0.7456, 0.7545, 0.0833], ["As", 0.0984, 0.3708, 0.0495], ["As", 0.3853, 0.1307, 0.0425], ["As", 0.1067, 0.8823, 0.0451], ["As", 0.3979, 0.6361, 0.0452], ["As", 0.6185, 0.3871, 0.0359], ["As", 0.8863, 0.1269, 0.0377], ["As", 0.6058, 0.8776, 0.0396], ["As", 0.895, 0.6277, 0.0439], ["Ga", 0.9877, 0.2763, 0.9976], ["In", 0.2313, 0.0112, 0.0018], ["Ga", 0.9924, 0.7696, 0.9979], ["In", 0.2687, 0.4742, 0.0238], ["Ga", 0.4759, 0.2763, 0.9963], ["In", 0.7635, 0.9819, 0.9951], ["Ga", 0.4684, 0.7618, 0.9874], ["In", 0.7853, 0.4983, 0.9943], ["N", 0.2644, 0.7822, 0.7989], ["Mg", 0.1214, 0.645, 0.9137], ["Mg", 0.2063, 0.106, 0.5085], ["Mg", 0.1892, 0.6218, 0.6348], ["N", 0.5333, 0.7456, 0.8554], ["O", 0.2477, 0.4328, 0.5491], ["Mg", 0.2613, 0.2692, 0.7312], ["Mg", 0.1501, 0.4022, 0.7867], ["O", 0.4395, 0.875, 0.4646], ["O", 0.9613, 0.3748, 0.6754], ["Mg", 0.0012, 0.9743, 0.5263], ["O", 0.1356, 0.5933, 0.4549], ["N", 0.6186, 0.0774, 0.4639], ["Mg", 0.2075, 0.9448, 0.7765], ["O", 0.9876, 0.0386, 0.5842], ["O", 0.1701, 0.4859, 0.9151], ["N", 0.6917, 0.2921, 0.7012], ["O", 0.9961, 0.6536, 0.8787], ["Mg", 0.3161, 0.6198, 0.783], ["Mg", 0.2085, 0.2141, 0.8347], ["N", 0.0357, 0.5647, 0.7904], ["Mg", 0.0638, 0.1098, 0.9301], ["Mg", 0.8551, 0.3679, 0.7214], ["Mg", 0.1459, 0.7819, 0.5427], ["O", 0.7876, 0.5835, 0.6552], ["N", 0.485, 0.0124, 0.8987], ["O", 0.908, 0.4315, 0.8837], ["O", 0.2497, 0.7468, 0.8945], ["N", 0.7825, 0.7953, 0.8947], ["Mg", 0.9556, 0.819, 0.8864], ["O", 0.2195, 0.0274, 0.8433], ["N", 0.4129, 0.8526, 0.5739], ["O", 0.6078, 0.1775, 0.7805], ["Mg", 0.7718, 0.3652, 0.5709], ["Mg", 0.8404, 0.0591, 0.8993], ["Mg", 0.3427, 0.905, 0.5128], ["O", 0.9226, 0.208, 0.9035], ["Mg", 0.9497, 0.923, 0.7153], ["O", 0.1687, 0.4135, 0.7289], ["N", 0.6729, 0.7577, 0.7064], ["Mg", 0.8371, 0.5913, 0.8856], ["Mg", 0.9223, 0.9002, 0.7948], ["O", 0.3068, 0.6402, 0.5941], ["Mg", 0.4697, 0.3408, 0.9], ["O", 0.8891, 0.3676, 0.9681], ["Mg", 0.3346, 0.8559, 0.6311], ["Mg", 0.4462, 0.4296, 0.7875], ["O", 0.1001, 0.3565, 0.8427], ["Mg", 0.6607, 0.4651, 0.6635], ["N", 0.4454, 0.8303, 0.6798], ["O", 0.8161, 0.6845, 0.5716], ["Mg", 0.0309, 0.3801, 0.9225], ["Mg", 0.289, 0.7756, 0.7101], ["O", 0.3689, 0.0702, 0.5201], ["Ta", 0.9705, 0.2078, 0.5736], ["O", 0.0467, 0.1636, 0.5257], ["O", 0.1138, 0.1135, 0.4515], ["Mg", 0.3433, 0.4605, 0.5993], ["O", 0.9266, 0.2142, 0.7347], ["Mg", 0.3278, 0.0837, 0.8853], ["Mg", 0.7175, 0.7866, 0.8396], ["O", 0.8576, 0.1288, 0.6597], ["N", 0.2828, 0.0376, 0.6247], ["O", 0.0782, 0.261, 0.6111], ["Mg", 0.1993, 0.0337, 0.6802], ["Mg", 0.529, 0.2891, 0.5877], ["N", 0.7908, 0.5195, 0.7473], ["N", 0.2918, 0.962, 0.7259], ["O", 0.0778, 0.8037, 0.5965], ["O", 0.7315, 0.9264, 0.6185], ["Mg", 0.2267, 0.5537, 0.5078], ["Mg", 0.0165, 0.6709, 0.4871], ["O", 0.1812, 0.2233, 0.7789], ["N", 0.7595, 0.9388, 0.8097], ["O", 0.704, 0.9621, 0.5408], ["Mg", 0.4538, 0.7897, 0.8026], ["O", 0.5854, 0.42, 0.8192], ["O", 0.0461, 0.5545, 0.6113], ["N", 0.89, 0.766, 0.7571], ["O", 0.6369, 0.2981, 0.8965], ["Mg", 0.7539, 0.2477, 0.6412], ["O", 0.2579, 0.4758, 0.6518], ["O", 0.9883, 0.9817, 0.9024], ["O", 0.9707, 0.399, 0.467], ["O", 0.2755, 0.6211, 0.7281], ["O", 0.4877, 0.5409, 0.5648], ["Mg", 0.9065, 0.9861, 0.6327], ["Mg", 0.7042, 0.0662, 0.5862], ["N", 0.715, 0.0583, 0.9411], ["N", 0.4863, 0.1992, 0.9494], ["O", 0.4923, 0.6107, 0.7815], ["Mg", 0.5796, 0.5882, 0.8331], ["Ta", 0.8766, 0.6203, 0.7814], ["O", 0.6626, 0.3709, 0.6153], ["N", 0.3168, 0.2587, 0.8809], ["O", 0.0176, 0.6389, 0.6885], ["Mg", 0.9421, 0.525, 0.6531], ["N", 0.8942, 0.0156, 0.4783], ["Mg", 0.3905, 0.0287, 0.5768], ["Mg", 0.5571, 0.7586, 0.4813], ["Mg", 0.8671, 0.4698, 0.5065], ["O", 0.4103, 0.4732, 0.4793], ["N", 0.2395, 0.0677, 0.9426], ["O", 0.3836, 0.2907, 0.617], ["Ta", 0.5571, 0.2352, 0.7295], ["Ta", 0.7462, 0.7474, 0.9453], ["Mg", 0.2684, 0.2459, 0.9424], ["Ta", 0.7407, 0.9748, 0.4876], ["Mg", 0.4164, 0.0291, 0.9543], ["O", 0.9442, 0.3719, 0.5514], ["O", 0.8619, 0.6217, 0.4842], ["Mg", 0.6426, 0.2697, 0.8362], ["N", 0.5402, 0.1118, 0.5876], ["Mg", 0.1333, 0.384, 0.6736], ["N", 0.7205, 0.8225, 0.4742], ["Mg", 0.6024, 0.0197, 0.809], ["Mg", 0.6157, 0.5979, 0.74], ["O", 0.5973, 0.6092, 0.4567], ["N", 0.4318, 0.3396, 0.7349], ["N", 0.5237, 0.9153, 0.7678], ["O", 0.801, 0.2924, 0.8187], ["O", 0.7134, 0.4707, 0.5328], ["Mg", 0.4088, 0.6709, 0.8914], ["O", 0.9852, 0.8059, 0.5189], ["Mg", 0.5669, 0.8626, 0.8973], ["O", 0.0483, 0.9697, 0.6685], ["Mg", 0.7834, 0.7378, 0.624], ["N", 0.5264, 0.5623, 0.6872], ["Mg", 0.5202, 0.1405, 0.5227], ["Mg", 0.3472, 0.3462, 0.5134], ["N", 0.8541, 0.8271, 0.9794], ["O", 0.367, 0.8851, 0.9804], ["Mg", 0.4507, 0.1363, 0.6403], ["Mg", 0.2588, 0.7901, 0.9501], ["Mg", 0.8231, 0.7519, 0.5196], ["Mg", 0.7443, 0.4391, 0.8023], ["Mg", 0.8033, 0.1185, 0.8126], ["O", 0.8815, 0.8228, 0.6639], ["O", 0.2948, 0.4705, 0.8091], ["O", 0.586, 0.7906, 0.9507], ["N", 0.3032, 0.7195, 0.5094], ["N", 0.7704, 0.6109, 0.8267], ["Mg", 0.2286, 0.8517, 0.8521], ["N", 0.812, 0.2025, 0.5834], ["Mg", 0.0876, 0.4587, 0.567], ["Mg", 0.6, 0.8594, 0.5786], ["Mg", 0.9971, 0.2062, 0.6784], ["Ta", 0.4074, 0.6966, 0.5557], ["Mg", 0.0521, 0.7955, 0.6557], ["Mg", 0.0353, 0.1445, 0.7699], ["Ta", 0.4509, 0.9576, 0.7193], ["Mg", 0.097, 0.7265, 0.8038], ["O", 0.1753, 0.9498, 0.5333], ["O", 0.0405, 0.8541, 0.8356], ["N", 0.7651, 0.587, 0.9418], ["Mg", 0.3265, 0.5108, 0.9407], ["Mg", 0.7096, 0.8719, 0.7552], ["O", 0.1745, 0.2098, 0.6828], ["O", 0.084, 0.6057, 0.5345], ["Mg", 0.267, 0.4235, 0.8657], ["O", 0.5027, 0.3042, 0.5295], ["Mg", 0.0544, 0.0132, 0.8508], ["Mg", 0.5513, 0.4602, 0.5167], ["Mg", 0.3612, 0.4945, 0.6994], ["O", 0.3457, 0.3774, 0.9775], ["Mg", 0.1362, 0.9661, 0.5967], ["Mg", 0.0571, 0.2644, 0.4809], ["O", 0.231, 0.2669, 0.4845], ["Mg", 0.794, 0.1393, 0.7128], ["O", 0.6137, 0.718, 0.6163], ["O", 0.2156, 0.7719, 0.66], ["Mg", 0.9844, 0.6742, 0.5762], ["Ta", 0.559, 0.7124, 0.6701], ["Mg", 0.1144, 0.5713, 0.7288], ["Mg", 0.8469, 0.6861, 0.7005], ["Mg", 0.7299, 0.9057, 0.6754], ["O", 0.7889, 0.9808, 0.7209], ["O", 0.5722, 0.7272, 0.5372], ["N", 0.5044, 0.1063, 0.6982], ["O", 0.969, 0.1266, 0.8235], ["O", 0.096, 0.2588, 0.9577], ["O", 0.0436, 0.9763, 0.7612], ["Mg", 0.236, 0.2118, 0.6256], ["Ta", 0.5996, 0.1272, 0.9116], ["O", 0.4094, 0.498, 0.8919], ["Mg", 0.8028, 0.3289, 0.9151], ["O", 0.1046, 0.7323, 0.9624], ["Mg", 0.6568, 0.6049, 0.5685], ["Mg", 0.944, 0.2799, 0.8496], ["O", 0.3801, 0.6668, 0.9529], ["O", 0.6766, 0.1132, 0.8571], ["Mg", 0.0234, 0.5088, 0.8493]]}, "definitions": "The barrier for holes is the channel's valence edge less the insulator's, and that for electrons is the insulator's conduction edge less the channel's. By our own rule, the glass's valence edge passes over one filled level for every 20 anions, which in oxides usually puts it 0.2 to 0.7 eV under the highest, and with nitrogen can put it further. Its conduction edge passes over up to as many empty levels that are spread over fewer than ten atoms.", "run_times": ["r²SCAN and HSE06 on the channel's crystal in our DFT code (8 atoms): 279 s on 16 vCPUs (AMD EPYC).", "melt, quench and vibrations of the glass with PET-MAD, 6 runs (140 atoms): 1,659 to 4,506 s each on 4 vCPUs (AMD EPYC, Intel Xeon).", "r²SCAN relaxation of the glass in our DFT code, 6 runs (140 atoms): 149 to 463 s each on 16 vCPUs (AMD EPYC, Intel Xeon).", "levels of the glass in our DFT code, once with HSE06 and twice with dielectric-dependent PBE0, 6 runs (140 atoms): 396 to 1,969 s each on 16 vCPUs (AMD EPYC, Intel Xeon).", "melt and quench of the insulator on the channel with PET-MAD, 10 runs (280 atoms): 936 to 1,945 s each on 16 vCPUs (AMD EPYC, Intel Xeon).", "r²SCAN relaxation of the stack in our DFT code, 10 runs (280 atoms): 390 to 1,287 s each on 16 vCPUs (AMD EPYC, Intel Xeon)."]}